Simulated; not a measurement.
{"formula": "La2AgAl4Si3", "space_group": "P-4m2", "property": "plasma frequency and Fermi velocity", "method": {"name": "r²SCAN", "program": "The DFT code and BoltzTraP2 26.3.1", "known_error": "In our tests on 28 metals, its plasma frequencies missed the measured ones by 13% in the median and were mostly too high, most of all in the magnets Fe and FeSn, at 1.7 and 2.6 times the measured."}, "notes": ["BoltzTraP2 interpolated the bands from 1672 irreducible k-points. The sums over the Fermi surface are at 300 K, without spin–orbit coupling. The plasma frequency is Drude's, unscreened. All electrons are taken to have one mean free path λ, which isn't calculated. Correlations that make electrons heavier are left out."], "structure": {"cell": {"a": 4.271, "c": 10.898}, "sites": [["La", "2g", 0, 0.5, 0.2486], ["Ag", "1a", 0, 0, 0], ["Al", "1c", 0.5, 0.5, 0.5], ["Al", "1d", 0, 0, 0.5], ["Al", "2g", 0, 0.5, 0.868], ["Si", "1b", 0.5, 0.5, 0], ["Si", "2g", 0, 0.5, 0.6341]], "relaxed_in": "r²SCAN", "starting_structure": "a calculated one from the Alexandria database"}, "values": {"plasma_frequency_eV": 3.92, "rms_fermi_velocity_1e5_m_per_s": 5.69, "resistivity_times_mean_free_path_1e-16_ohm_m2": 19.3, "lowest_plasma_frequency_eV": 3.66, "highest_plasma_frequency_eV": 4.39, "resistivity_times_mean_free_path_along_best_axis_1e-16_ohm_m2": 15.3, "resistivity_times_mean_free_path_along_worst_axis_1e-16_ohm_m2": 22.3}, "ground_state": {"method": "r²SCAN", "program": "dft", "energy_above_hull_meV_per_atom": 113, "magnetic_order": "none"}, "notes_on_the_results": {"notes": ["The plasma frequency is 3.66 eV in the ab plane and 4.39 along c, with a root mean square of 3.92. On their own k-mesh, these sums have 0.36 states per eV and atom at the Fermi level.", "The resistivity times λ is 22.3 × 10⁻¹⁶ Ω m² in the ab plane and 15.3 along c, with a harmonic mean of 19.3."]}, "run_times": {"this_property": ["r²SCAN single point with band energies (10 atoms, 256 k-points, bands at 50 k-points): 31 s on 4 vCPUs (Intel Xeon).", "r²SCAN single point with band energies, 8 runs (10 atoms, 256 k-points): from 15 s (bands at 105 k-points) to 87 s (bands at 1,672 k-points) on 16 vCPUs (Intel Xeon), summing to 4.2 min.", "BoltzTraP2, band interpolation and Boltzmann transport, 5 runs (10 atoms): from 3 s (5 bands, 50 irreducible k-points) to 22 s (6 bands, 1,672 irreducible k-points) on 4 vCPUs (AMD EPYC), summing to 39 s.", "Together these used 72 vCPU-minutes."]}}